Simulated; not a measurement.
{"formula": "NiS2", "space_group": "Pa-3", "property": "relaxed structure and ground state", "method": {"name": "LAK", "program": "VASP 6.6.1", "in_general": "The crystal is relaxed with density functional theory in VASP, a plane-wave PAW code, using LAK, a meta-GGA functional, with spin. DFT starts from a learned potential's guess (PET-MAD or PET-OMat) where that lies near the starting structure, and from the starting structure too where the guess goes far. A few collinear magnetic orders are tried wherever a moment survives, and the relaxation keeps the starting symmetry unless such an order lowers it. All this is at 0 K, for perfectly ordered crystals, without zero-point energy, spin–orbit coupling, a Hubbard U or long-range dispersion forces. VASP gives the energies, forces and stresses, and our own optimiser moves the atoms and the cell, with the stress corrected for the finite cutoff."}, "structure": {"cell": {"a": 5.84}, "sites": [["Ni", "4a", 0, 0, 0], ["S", "8c", 0.3982, 0.3982, 0.3982]], "relaxed_in": "LAK", "starting_structure": "a measured one from the Crystallography Open Database", "before_relaxation": {"space_group": "Pa-3", "cell": {"a": 5.686}, "sites": [["Ni", "4a", 0, 0, 0], ["S", "8c", 0.3948, 0.3948, 0.3948]]}}, "values": {"volume_Å3_per_atom": 16.6, "density_g_per_cm3": 4.1, "formation_energy_eV_per_atom": -0.497, "band_gap_eV": 1.27, "least_direct_gap_eV": 1.49, "magnetic_order": "antiferromagnetic", "net_spin_moment_μB_per_formula_unit": 0.0, "largest_atomic_spin_moment_μB": 1.48}, "measured": ["Measured at 295 K: a = 5.686 Å (Zeitschrift für Kristallographie 186, 213, 1989; COD 9008392). The relaxed volume is 8.3% larger. In the measured cell, the relaxed fractional coordinates put every atom within 0.04 Å of its measured place."], "notes_on_the_results": {"notes": ["Relaxed NiS₂: space group Pa-3, 12 atoms in the primitive cell, 16.60 Å³ per atom, 4.10 g/cm³", "Neighbours: Ni has 6 S at 2.47 Å [NiS₆ octahedron, angles 87 to 93°]. S has 1 S at 2.06 Å and 3 Ni at 2.47 Å.", "Formation energy: −0.497 eV per atom, from ferromagnetic fcc Ni (space group Fm-3m) and orthorhombic S₈ (space group Fddd).", "Magnetism: antiferromagnetic, with no net moment. Spins are opposed in half of the Ni–Ni pairs at 4.13 Å and in all at 5.84 Å. The moments within atomic spheres, whose radii are about 0.4 of each atom's shortest bond and so grow with it, are Ni ±1.48; S ±0.13 and ±0.04 μB.", "This is the lowest state found from eight collinear starts. On the structure relaxed from parallel spins, rougher runs with fewer k-points give the states these energies in meV per Ni, by the share of Ni–Ni pairs that are opposed: this order (half at 4.14 Å and all at 5.85 Å), −55; half at 4.14 Å and 2/3 at 5.85 Å, −46; 2/3 at 4.14 Å and 1/3 at 5.85 Å, −44; 2/3 at 4.14 Å and none at 5.85 Å, −37; parallel, 0. With each relaxed and with the full k-points, this state lies 53 meV per Ni below parallel spins. The list leaves out further states, from −28 up.", "Band gap (LAK): 1.27 eV, indirect. The least direct gap is 1.49 eV. That is in the zone of the magnetic cell, which is twice as large as the crystal's primitive cell and folds its bands."]}, "run_times": {"this_calculation": ["VASP, LAK single point, 10 runs: from 71 s (12 atoms, 54 k-points, light settings) to 27 min (24 atoms, 32 k-points, spin-polarised, light settings) on 4 vCPUs, summing to 86 min.", "VASP, LAK single point, 4 runs (spin-polarised): from 6.3 min (12 atoms, 128 k-points) to 14 min (24 atoms, 4×4×4 k-mesh) on 16 vCPUs, summing to 35 min.", "The learned potential PET-OMat, finite-difference Hessian to precondition DFT's relaxation, 3 runs: from 9 s (12 atoms) to 14 s (24 atoms) on 4 vCPUs (Intel Xeon), summing to 34 s.", "VASP, LAK relaxation, 3 runs (spin-polarised): from 16 min (12 atoms, 108 k-points, 6 steps) to 19 min (24 atoms, 16 k-points, 4 steps) on 16 vCPUs, summing to 52 min.", "VASP, LAK single point with band energies (24 atoms, 4×4×4 k-mesh, bands at 78 k-points, spin-polarised): 56 min on 16 vCPUs (AMD EPYC).", "Together these used 44 vCPU-hours."]}}